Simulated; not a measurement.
{"formula": "HoGaO3", "space_group": "Pnma", "property": "orbital make-up of the electronic states", "method": {"name": "r²SCAN, with Löwdin's projections of the states", "program": "our DFT code", "known_error": "In our tests on 61 crystals, our DFT code and VASP agreed within 0.05 eV on a centre and 1 point on a share nine times in ten, but another choice of orbitals often changes a share by 10 to 60% of itself, and typically moves a centre by 0.1 eV, or by 0.3 for an early metal's d and 0.7 for a metal's p."}, "notes": ["Our DFT code projects the states on free atoms' orbitals, made orthogonal by Löwdin's method, and our own script averages over energy, so counts and shares are approximate.", "A shell's centre is the mean energy of the middle 80% of its filled states, over all its element's atoms, and its marks are the means around their 10% and 90% points. Its count includes its share of the bonds, so a formally empty shell has one too.", "What a shell has below the lowest energy that is counted, as in the 2s bands of N, O and F, is left out, so its count can be short.", "Energies are from the valence-band top, and states are counted down to −12 eV, or −17 for Ga 4s. A shell may have gaps between its marks, so its centre is a mean and needn't be a level. Weight in a distant band can pull a mark far out, and the centre too.", "The shares of the highest filled and the lowest empty state are means over any states that are degenerate with them. Those within 0.3 eV can differ, since a flatter band nearby can outweigh that state.", "The d shell of Ho is wide enough to take in part of the neighbours' states, so its weight in the filled states can be too high.", "The remaining notes are on the crystal's structure and ground state.", "Ho is calculated as trivalent, with its 4f electrons held in the core, so their moment and levels are left out. Its PAW file is pslibrary's, regenerated with an added f projector that was set by agreement with VASP.", "The gap in r²SCAN is usually too narrow, but the 4f levels that are left out, above all Pr's and Tb's, can really lie inside a wide gap, and make the real one narrower still."], "caution": "Some of these results are doubtful; see the notes after them.", "structure": {"cell": {"a": 5.524, "b": 7.515, "c": 5.221}, "sites": [["Ho", "4c", 0.0694, 0.25, 0.4807], ["Ga", "4a", 0, 0, 0], ["O", "4c", 0.4635, 0.25, 0.6096], ["O", "8d", 0.1958, 0.556, 0.6939]], "relaxed_in": "r²SCAN", "starting_structure": "a calculated one from the Materials Project"}, "values": {"filled_shells": {"Ho 5d": {"electrons_per_atom": 1.2, "centre_eV": -2.38, "lower_mark_eV": -4.9, "upper_mark_eV": -0.7}, "Ga 4s": {"electrons_per_atom": 0.5, "centre_eV": -5.53, "lower_mark_eV": -7.6, "upper_mark_eV": -2.6}, "Ga 4p": {"electrons_per_atom": 0.7, "centre_eV": -3.31, "lower_mark_eV": -5.0, "upper_mark_eV": -1.5}, "O 2p": {"electrons_per_atom": 4.9, "centre_eV": -1.74, "lower_mark_eV": -4.4, "upper_mark_eV": -0.3}}, "shares_within_0.3_eV_of_the_valence_band_top_percent": {"O 2p": 95, "Ho 5d": 2, "the rest": 3}, "shares_within_0.3_eV_of_the_conduction_band_bottom_percent": {"Ga 4s": 42, "O 2p": 13, "Ga 4p": 1, "Ho 5d": 1, "the rest": 43}, "shares_of_the_highest_filled_state_percent": {"O 2p": 98, "Ho 5d": 1, "the rest": 1}, "shares_of_the_lowest_empty_state_percent": {"Ga 4s": 41, "O 2p": 11, "the rest": 48}}, "ground_state": {"method": "r²SCAN", "program": "our DFT code", "energy_above_hull_meV_per_atom": 27, "magnetic_order_without_4f_moments": "none"}, "notes_on_the_results": {"notes": ["The rest of the states lies in shells that aren't named, such as most elements' outer s, or in no orbital, as between the atoms. At the conduction-band bottom it is so large that the named shells are a poor description. Most metals' empty p shells aren't projected on, so their neighbours' counts and shares take in part of that weight.", "The remaining notes are on the crystal's structure and ground state.", "Learned potentials relaxed some other structures of this formula and put them higher, and DFT didn't calculate them, so one may still be lower."]}, "run_times": {"this_property": ["Our DFT code, r²SCAN single point with density of states (20 atoms, 100 k-points, 880-point k-mesh for the density of states): 34 s on 16 vCPUs (AMD EPYC)."]}}